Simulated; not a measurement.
{"series": "A film of wurtzite Al₀.₆₇Sc₀.₃₃N (0001), 8 cation planes thick, at the polar bulk's lattice, between Al(111) electrodes", "what_changes": "the amount of N at the top face", "about": "These values are gathered from the members' own records, and the series may have further members that aren't given here. A pair of members is compared in the methods that have both. The methods disagree on it if two put it in opposite orders, each by more than any stated margin, and it's otherwise too close to tell if one is within that margin. Signs are counted likewise. A percentage is null where the mean size is within the margin. Agreement between methods doesn't show that they're right.", "quantities": [{"quantity": "the electron barrier at the top electrode, with the polarisation pointing towards it, with HSE06's band edges, in eV", "methods_and_checks": ["Each is a shorted, periodic stack at 0 K, relaxed in r²SCAN+rVV10 in VASP from one domain, with interfaces that the learned potential PET-MAD proposed. The other methods are single points on that structure. The electrodes are strained onto the film, by amounts and in cells that can differ between members. An alloy is one ordered arrangement. A stack with an electrode of pure Fe, Co or Ni has collinear spin, and any other has no spin, even if it's magnetic. A barrier is the distance from the Fermi level to the film's band edge, extrapolated to its outermost cations along the straight line of the electrostatic potential at its middle's atoms, whose slope is the field. In a polar (001) fluorite that line is fitted with a tail from each face, which falls to 31% a plane, so its field is the one that the middle would have without the faces' distortions. The values with HSE06's edges are r²SCAN+rVV10's, moved by HSE06's shift of the edge in the film's bulk, so for one bulk their changes are r²SCAN+rVV10's own. These ideal interfaces miss our marks against measured ones, which are rough, oxidised and full of defects. Our 52 barriers with HSE06's edges are a mean of 0.6 eV (28%) off, counting three that we couldn't calculate as wholly wrong, and their changes between electrodes 0.47 eV (94%), with 71% of signs right. In GaN the Fermi level always came out too near the valence band, by up to 1.2 eV. In our own tests, HSE06 in the whole stack differed from its edges alone by a mean of 0.15 eV, and by up to 0.7 (25%). An electrode twice as thick moved two stacks' barriers by up to 0.07 eV (3%), and Quantum ESPRESSO matched VASP's PBEsol barriers to a mean of 0.01 eV (under 1%). Faces of nearly the same energy can have very different barriers, and the search can miss a lower one. Between HfO₂, Hf₀.₅Zr₀.₅O₂ and ZrO₂ on one electrode, beyond the usual shift between those films, 30% of the barriers differed by over 0.25 eV (14% of their mean), and the worst by 2.5 eV, which can reverse the change on switching. So such a difference may come from the face that was found, and not from the film or electrode."], "members": [{"member": "1/3 N removed for each outermost cation", "note": "It has doubts on a distorted electrode and a band edge that may pin a lower method.", "HSE06's edges on r²SCAN+rVV10's line-up": 0.87}, {"member": "no change", "note": "It has doubts on a distorted electrode.", "HSE06's edges on r²SCAN+rVV10's line-up": 1.47}, {"member": "1/3 N added for each outermost cation", "note": "It has doubts on a distorted electrode and the k-mesh.", "HSE06's edges on r²SCAN+rVV10's line-up": 1.2}, {"member": "2/3 N added for each outermost cation", "note": "It has doubts on a distorted electrode.", "HSE06's edges on r²SCAN+rVV10's line-up": 1.32}, {"member": "1 N added for each outermost cation", "note": "It has doubts on a distorted electrode and carriers that may spill into the film in r²SCAN+rVV10.", "HSE06's edges on r²SCAN+rVV10's line-up": 0.38}]}, {"quantity": "the electron barrier at the top electrode, with the polarisation pointing towards it, in eV", "methods_and_checks": ["Each is a shorted, periodic stack at 0 K, relaxed in r²SCAN+rVV10 in VASP from one domain, with interfaces that the learned potential PET-MAD proposed. The other methods are single points on that structure. The electrodes are strained onto the film, by amounts and in cells that can differ between members. An alloy is one ordered arrangement. A stack with an electrode of pure Fe, Co or Ni has collinear spin, and any other has no spin, even if it's magnetic. A barrier is the distance from the Fermi level to the film's band edge, extrapolated to its outermost cations along the straight line of the electrostatic potential at its middle's atoms, whose slope is the field. In a polar (001) fluorite that line is fitted with a tail from each face, which falls to 31% a plane, so its field is the one that the middle would have without the faces' distortions. These ideal interfaces miss our marks against measured ones, which are rough, oxidised and full of defects. Our 52 barriers with HSE06's edges are a mean of 0.6 eV (28%) off, counting three that we couldn't calculate as wholly wrong, and their changes between electrodes 0.47 eV (94%), with 71% of signs right. In GaN the Fermi level always came out too near the valence band, by up to 1.2 eV. In our own tests, HSE06 in the whole stack differed from its edges alone by a mean of 0.15 eV, and by up to 0.7 (25%). An electrode twice as thick moved two stacks' barriers by up to 0.07 eV (3%), and Quantum ESPRESSO matched VASP's PBEsol barriers to a mean of 0.01 eV (under 1%). Faces of nearly the same energy can have very different barriers, and the search can miss a lower one. Between HfO₂, Hf₀.₅Zr₀.₅O₂ and ZrO₂ on one electrode, beyond the usual shift between those films, 30% of the barriers differed by over 0.25 eV (14% of their mean), and the worst by 2.5 eV, which can reverse the change on switching. So such a difference may come from the face that was found, and not from the film or electrode."], "members": [{"member": "1/3 N removed for each outermost cation", "note": "It has doubts on a distorted electrode and a band edge that may pin a lower method.", "r²SCAN+rVV10": 0.53, "PBEsol": 0.31, "LDA": 0.25, "RPBE": 0.42, "TASK": 0.83}, {"member": "no change", "note": "It has doubts on a distorted electrode.", "r²SCAN+rVV10": 1.14, "PBEsol": 0.87, "LDA": 0.81, "RPBE": 0.99, "TASK": 1.49}, {"member": "1/3 N added for each outermost cation", "note": "It has doubts on a distorted electrode and the k-mesh.", "r²SCAN+rVV10": 0.86, "PBEsol": 0.63, "LDA": 0.57, "RPBE": 0.75, "TASK": 1.16}, {"member": "2/3 N added for each outermost cation", "note": "It has doubts on a distorted electrode.", "r²SCAN+rVV10": 0.98, "PBEsol": 0.72, "LDA": 0.66, "RPBE": 0.85, "TASK": 1.3}, {"member": "1 N added for each outermost cation", "note": "It has doubts on a distorted electrode and carriers that may spill into the film in r²SCAN+rVV10.", "r²SCAN+rVV10": 0.04, "PBEsol": -0.11, "LDA": -0.15, "RPBE": -0.03, "TASK": 0.32}], "agreement": {"margin": 0.05, "all methods": {"on_each_member's_sign": {"agree": 4, "disagree": 1}, "on_each_pair's_order": {"agree": 10, "disagree": 0}}, "PBEsol against r²SCAN+rVV10": {"on_each_member's_sign": {"agree": 4, "disagree": 0, "too_close_to_tell": 1}, "on_each_pair's_order": {"agree": 10, "disagree": 0}, "mean_difference": -0.226, "mean_absolute_difference_as_percent_of_the_mean_size": 31.8, "mean_absolute_difference_in_changes_between_members_as_percent_of_their_mean_size": 10.6}, "LDA against r²SCAN+rVV10": {"on_each_member's_sign": {"agree": 4, "disagree": 0, "too_close_to_tell": 1}, "on_each_pair's_order": {"agree": 10, "disagree": 0}, "mean_difference": -0.282, "mean_absolute_difference_as_percent_of_the_mean_size": 39.7, "mean_absolute_difference_in_changes_between_members_as_percent_of_their_mean_size": 12.1}, "RPBE against r²SCAN+rVV10": {"on_each_member's_sign": {"agree": 4, "disagree": 0, "too_close_to_tell": 1}, "on_each_pair's_order": {"agree": 10, "disagree": 0}, "mean_difference": -0.114, "mean_absolute_difference_as_percent_of_the_mean_size": 16.1, "mean_absolute_difference_in_changes_between_members_as_percent_of_their_mean_size": 6.8}, "TASK against r²SCAN+rVV10": {"on_each_member's_sign": {"agree": 4, "disagree": 0, "too_close_to_tell": 1}, "on_each_pair's_order": {"agree": 10, "disagree": 0}, "mean_difference": 0.31, "mean_absolute_difference_as_percent_of_the_mean_size": 43.7, "mean_absolute_difference_in_changes_between_members_as_percent_of_their_mean_size": 6.0}}}, {"quantity": "the electron barrier at the top electrode, with the polarisation pointing away from it, with HSE06's band edges, in eV", "methods_and_checks": ["Each is a shorted, periodic stack at 0 K, relaxed in r²SCAN+rVV10 in VASP from one domain, with interfaces that the learned potential PET-MAD proposed. The other methods are single points on that structure. The electrodes are strained onto the film, by amounts and in cells that can differ between members. An alloy is one ordered arrangement. A stack with an electrode of pure Fe, Co or Ni has collinear spin, and any other has no spin, even if it's magnetic. A barrier is the distance from the Fermi level to the film's band edge, extrapolated to its outermost cations along the straight line of the electrostatic potential at its middle's atoms, whose slope is the field. In a polar (001) fluorite that line is fitted with a tail from each face, which falls to 31% a plane, so its field is the one that the middle would have without the faces' distortions. The values with HSE06's edges are r²SCAN+rVV10's, moved by HSE06's shift of the edge in the film's bulk, so for one bulk their changes are r²SCAN+rVV10's own. These ideal interfaces miss our marks against measured ones, which are rough, oxidised and full of defects. Our 52 barriers with HSE06's edges are a mean of 0.6 eV (28%) off, counting three that we couldn't calculate as wholly wrong, and their changes between electrodes 0.47 eV (94%), with 71% of signs right. In GaN the Fermi level always came out too near the valence band, by up to 1.2 eV. In our own tests, HSE06 in the whole stack differed from its edges alone by a mean of 0.15 eV, and by up to 0.7 (25%). An electrode twice as thick moved two stacks' barriers by up to 0.07 eV (3%), and Quantum ESPRESSO matched VASP's PBEsol barriers to a mean of 0.01 eV (under 1%). Faces of nearly the same energy can have very different barriers, and the search can miss a lower one. Between HfO₂, Hf₀.₅Zr₀.₅O₂ and ZrO₂ on one electrode, beyond the usual shift between those films, 30% of the barriers differed by over 0.25 eV (14% of their mean), and the worst by 2.5 eV, which can reverse the change on switching. So such a difference may come from the face that was found, and not from the film or electrode."], "members": [{"member": "1/3 N removed for each outermost cation", "note": "It has doubts on a distorted electrode and a band edge that may pin a lower method.", "HSE06's edges on r²SCAN+rVV10's line-up": 1.12}, {"member": "no change", "note": "It has doubts on a distorted electrode.", "HSE06's edges on r²SCAN+rVV10's line-up": 1.31}, {"member": "1/3 N added for each outermost cation", "note": "It has doubts on a distorted electrode and the k-mesh.", "HSE06's edges on r²SCAN+rVV10's line-up": 1.18}, {"member": "2/3 N added for each outermost cation", "note": "It has doubts on a distorted electrode.", "HSE06's edges on r²SCAN+rVV10's line-up": 1.3}, {"member": "1 N added for each outermost cation", "note": "It has doubts on a distorted electrode and carriers that may spill into the film in r²SCAN+rVV10.", "HSE06's edges on r²SCAN+rVV10's line-up": 1.86}]}, {"quantity": "the electron barrier at the top electrode, with the polarisation pointing away from it, in eV", "methods_and_checks": ["Each is a shorted, periodic stack at 0 K, relaxed in r²SCAN+rVV10 in VASP from one domain, with interfaces that the learned potential PET-MAD proposed. The other methods are single points on that structure. The electrodes are strained onto the film, by amounts and in cells that can differ between members. An alloy is one ordered arrangement. A stack with an electrode of pure Fe, Co or Ni has collinear spin, and any other has no spin, even if it's magnetic. A barrier is the distance from the Fermi level to the film's band edge, extrapolated to its outermost cations along the straight line of the electrostatic potential at its middle's atoms, whose slope is the field. In a polar (001) fluorite that line is fitted with a tail from each face, which falls to 31% a plane, so its field is the one that the middle would have without the faces' distortions. These ideal interfaces miss our marks against measured ones, which are rough, oxidised and full of defects. Our 52 barriers with HSE06's edges are a mean of 0.6 eV (28%) off, counting three that we couldn't calculate as wholly wrong, and their changes between electrodes 0.47 eV (94%), with 71% of signs right. In GaN the Fermi level always came out too near the valence band, by up to 1.2 eV. In our own tests, HSE06 in the whole stack differed from its edges alone by a mean of 0.15 eV, and by up to 0.7 (25%). An electrode twice as thick moved two stacks' barriers by up to 0.07 eV (3%), and Quantum ESPRESSO matched VASP's PBEsol barriers to a mean of 0.01 eV (under 1%). Faces of nearly the same energy can have very different barriers, and the search can miss a lower one. Between HfO₂, Hf₀.₅Zr₀.₅O₂ and ZrO₂ on one electrode, beyond the usual shift between those films, 30% of the barriers differed by over 0.25 eV (14% of their mean), and the worst by 2.5 eV, which can reverse the change on switching. So such a difference may come from the face that was found, and not from the film or electrode."], "members": [{"member": "1/3 N removed for each outermost cation", "note": "It has doubts on a distorted electrode and a band edge that may pin a lower method.", "r²SCAN+rVV10": 0.78, "PBEsol": 0.55, "LDA": 0.49, "RPBE": 0.66, "TASK": 1.11}, {"member": "no change", "note": "It has doubts on a distorted electrode.", "r²SCAN+rVV10": 0.97, "PBEsol": 0.74, "LDA": 0.69, "RPBE": 0.85, "TASK": 1.29}, {"member": "1/3 N added for each outermost cation", "note": "It has doubts on a distorted electrode and the k-mesh.", "r²SCAN+rVV10": 0.84, "PBEsol": 0.61, "LDA": 0.55, "RPBE": 0.73, "TASK": 1.19}, {"member": "2/3 N added for each outermost cation", "note": "It has doubts on a distorted electrode.", "r²SCAN+rVV10": 0.97, "PBEsol": 0.72, "LDA": 0.65, "RPBE": 0.85, "TASK": 1.32}, {"member": "1 N added for each outermost cation", "note": "It has doubts on a distorted electrode and carriers that may spill into the film in r²SCAN+rVV10.", "r²SCAN+rVV10": 1.52, "PBEsol": 1.2, "LDA": 1.12, "RPBE": 1.35, "TASK": 2.02}], "agreement": {"margin": 0.05, "all methods": {"on_each_member's_sign": {"agree": 5, "disagree": 0}, "on_each_pair's_order": {"agree": 9, "disagree": 0, "too_close_to_tell": 1}}, "PBEsol against r²SCAN+rVV10": {"on_each_member's_sign": {"agree": 5, "disagree": 0}, "on_each_pair's_order": {"agree": 9, "disagree": 0, "too_close_to_tell": 1}, "mean_difference": -0.252, "mean_absolute_difference_as_percent_of_the_mean_size": 24.8, "mean_absolute_difference_in_changes_between_members_as_percent_of_their_mean_size": 12.4}, "LDA against r²SCAN+rVV10": {"on_each_member's_sign": {"agree": 5, "disagree": 0}, "on_each_pair's_order": {"agree": 9, "disagree": 0, "too_close_to_tell": 1}, "mean_difference": -0.316, "mean_absolute_difference_as_percent_of_the_mean_size": 31.1, "mean_absolute_difference_in_changes_between_members_as_percent_of_their_mean_size": 16.8}, "RPBE against r²SCAN+rVV10": {"on_each_member's_sign": {"agree": 5, "disagree": 0}, "on_each_pair's_order": {"agree": 9, "disagree": 0, "too_close_to_tell": 1}, "mean_difference": -0.128, "mean_absolute_difference_as_percent_of_the_mean_size": 12.6, "mean_absolute_difference_in_changes_between_members_as_percent_of_their_mean_size": 7.5}, "TASK against r²SCAN+rVV10": {"on_each_member's_sign": {"agree": 5, "disagree": 0}, "on_each_pair's_order": {"agree": 9, "disagree": 0, "too_close_to_tell": 1}, "mean_difference": 0.37, "mean_absolute_difference_as_percent_of_the_mean_size": 36.4, "mean_absolute_difference_in_changes_between_members_as_percent_of_their_mean_size": 23.6}}}, {"quantity": "the upward polarisation in the film's middle, as a share of the bulk's at the same strain, after relaxing from the upward state", "methods_and_checks": ["Each is a shorted, periodic stack at 0 K, relaxed in r²SCAN+rVV10 in VASP from one domain, with interfaces that the learned potential PET-MAD proposed. The other methods are single points on that structure. The electrodes are strained onto the film, by amounts and in cells that can differ between members. An alloy is one ordered arrangement. A stack with an electrode of pure Fe, Co or Ni has collinear spin, and any other has no spin, even if it's magnetic. The barriers' changes on switching also miss our mark. Eight are a mean of 0.7 eV (130%) from measured ones, which is worse than guessing no change. SrRuO₃'s screening length on BaTiO₃ is 2.1 and 3.4 times two measured ones. An electrode twice as thick moved two stacks' changes by 0.05 eV (14 and 10%). Faces of nearly the same energy can have very different barriers, and the search can miss a lower one. Between HfO₂, Hf₀.₅Zr₀.₅O₂ and ZrO₂ on one electrode, beyond the usual shift between those films, 30% of the barriers differed by over 0.25 eV (14% of their mean), and the worst by 2.5 eV, which can reverse the change on switching. So such a difference may come from the face that was found, and not from the film or electrode."], "members": [{"member": "1/3 N removed for each outermost cation", "note": "It has doubts on a distorted electrode and a band edge that may pin a lower method.", "r²SCAN+rVV10": 0.98}, {"member": "no change", "note": "It has doubts on a distorted electrode.", "r²SCAN+rVV10": 1.01}, {"member": "1/3 N added for each outermost cation", "note": "It has doubts on a distorted electrode and the k-mesh.", "r²SCAN+rVV10": 1.0}, {"member": "2/3 N added for each outermost cation", "note": "It has doubts on a distorted electrode.", "r²SCAN+rVV10": 1.01}, {"member": "1 N added for each outermost cation", "note": "It has doubts on a distorted electrode and carriers that may spill into the film in r²SCAN+rVV10.", "r²SCAN+rVV10": 0.96}]}, {"quantity": "the downward polarisation in the film's middle, as a share of the bulk's at the same strain, after relaxing from the downward state", "methods_and_checks": ["Each is a shorted, periodic stack at 0 K, relaxed in r²SCAN+rVV10 in VASP from one domain, with interfaces that the learned potential PET-MAD proposed. The other methods are single points on that structure. The electrodes are strained onto the film, by amounts and in cells that can differ between members. An alloy is one ordered arrangement. A stack with an electrode of pure Fe, Co or Ni has collinear spin, and any other has no spin, even if it's magnetic. The barriers' changes on switching also miss our mark. Eight are a mean of 0.7 eV (130%) from measured ones, which is worse than guessing no change. SrRuO₃'s screening length on BaTiO₃ is 2.1 and 3.4 times two measured ones. An electrode twice as thick moved two stacks' changes by 0.05 eV (14 and 10%). Faces of nearly the same energy can have very different barriers, and the search can miss a lower one. Between HfO₂, Hf₀.₅Zr₀.₅O₂ and ZrO₂ on one electrode, beyond the usual shift between those films, 30% of the barriers differed by over 0.25 eV (14% of their mean), and the worst by 2.5 eV, which can reverse the change on switching. So such a difference may come from the face that was found, and not from the film or electrode."], "members": [{"member": "1/3 N removed for each outermost cation", "note": "It has doubts on a distorted electrode and a band edge that may pin a lower method.", "r²SCAN+rVV10": 1.01}, {"member": "1/3 N added for each outermost cation", "note": "It has doubts on a distorted electrode and the k-mesh.", "r²SCAN+rVV10": 1.02}, {"member": "2/3 N added for each outermost cation", "note": "It has doubts on a distorted electrode.", "r²SCAN+rVV10": 1.0}, {"member": "1 N added for each outermost cation", "note": "It has doubts on a distorted electrode and carriers that may spill into the film in r²SCAN+rVV10.", "r²SCAN+rVV10": 0.97}]}, {"quantity": "the top electrode's electron barrier with the polarisation pointing away from it, less that with it pointing towards it, in eV", "methods_and_checks": ["Each is a shorted, periodic stack at 0 K, relaxed in r²SCAN+rVV10 in VASP from one domain, with interfaces that the learned potential PET-MAD proposed. The other methods are single points on that structure. The electrodes are strained onto the film, by amounts and in cells that can differ between members. An alloy is one ordered arrangement. A stack with an electrode of pure Fe, Co or Ni has collinear spin, and any other has no spin, even if it's magnetic. A barrier is the distance from the Fermi level to the film's band edge, extrapolated to its outermost cations along the straight line of the electrostatic potential at its middle's atoms, whose slope is the field. In a polar (001) fluorite that line is fitted with a tail from each face, which falls to 31% a plane, so its field is the one that the middle would have without the faces' distortions. A cubic electrode on a perovskite starts from one registry in both polarities, and otherwise each polarity has its own lowest interfaces. A change in their bonding can outweigh the imperfect screening, and reverse the sign. The barriers' changes on switching also miss our mark. Eight are a mean of 0.7 eV (130%) from measured ones, which is worse than guessing no change. SrRuO₃'s screening length on BaTiO₃ is 2.1 and 3.4 times two measured ones. An electrode twice as thick moved two stacks' changes by 0.05 eV (14 and 10%). Faces of nearly the same energy can have very different barriers, and the search can miss a lower one. Between HfO₂, Hf₀.₅Zr₀.₅O₂ and ZrO₂ on one electrode, beyond the usual shift between those films, 30% of the barriers differed by over 0.25 eV (14% of their mean), and the worst by 2.5 eV, which can reverse the change on switching. So such a difference may come from the face that was found, and not from the film or electrode."], "members": [{"member": "1/3 N removed for each outermost cation", "note": "It has doubts on a distorted electrode and a band edge that may pin a lower method.", "r²SCAN+rVV10": 0.25, "PBEsol": 0.24, "LDA": 0.24, "RPBE": 0.24, "TASK": 0.28}, {"member": "no change", "note": "It has doubts on a distorted electrode.", "r²SCAN+rVV10": -0.16, "PBEsol": -0.13, "LDA": -0.12, "RPBE": -0.14, "TASK": -0.2}, {"member": "1/3 N added for each outermost cation", "note": "It has doubts on a distorted electrode and the k-mesh.", "r²SCAN+rVV10": -0.02, "PBEsol": -0.02, "LDA": -0.02, "RPBE": -0.02, "TASK": 0.03}, {"member": "2/3 N added for each outermost cation", "note": "It has doubts on a distorted electrode.", "r²SCAN+rVV10": -0.01, "PBEsol": -0.01, "LDA": -0.01, "RPBE": 0.0, "TASK": 0.03}, {"member": "1 N added for each outermost cation", "note": "It has doubts on a distorted electrode and carriers that may spill into the film in r²SCAN+rVV10.", "r²SCAN+rVV10": 1.48, "PBEsol": 1.31, "LDA": 1.27, "RPBE": 1.38, "TASK": 1.7}], "agreement": {"margin": 0.05, "all methods": {"on_each_member's_sign": {"agree": 3, "disagree": 0, "too_close_to_tell": 2}, "on_each_pair's_order": {"agree": 9, "disagree": 0, "too_close_to_tell": 1}}, "PBEsol against r²SCAN+rVV10": {"on_each_member's_sign": {"agree": 3, "disagree": 0, "too_close_to_tell": 2}, "on_each_pair's_order": {"agree": 9, "disagree": 0, "too_close_to_tell": 1}, "mean_difference": -0.03, "mean_absolute_difference_as_percent_of_the_mean_size": 10.9, "mean_absolute_difference_in_changes_between_members_as_percent_of_their_mean_size": 11.5}, "LDA against r²SCAN+rVV10": {"on_each_member's_sign": {"agree": 3, "disagree": 0, "too_close_to_tell": 2}, "on_each_pair's_order": {"agree": 9, "disagree": 0, "too_close_to_tell": 1}, "mean_difference": -0.036, "mean_absolute_difference_as_percent_of_the_mean_size": 13.5, "mean_absolute_difference_in_changes_between_members_as_percent_of_their_mean_size": 14.4}, "RPBE against r²SCAN+rVV10": {"on_each_member's_sign": {"agree": 3, "disagree": 0, "too_close_to_tell": 2}, "on_each_pair's_order": {"agree": 9, "disagree": 0, "too_close_to_tell": 1}, "mean_difference": -0.016, "mean_absolute_difference_as_percent_of_the_mean_size": 7.3, "mean_absolute_difference_in_changes_between_members_as_percent_of_their_mean_size": 7.3}, "TASK against r²SCAN+rVV10": {"on_each_member's_sign": {"agree": 3, "disagree": 0, "too_close_to_tell": 2}, "on_each_pair's_order": {"agree": 9, "disagree": 0, "too_close_to_tell": 1}, "mean_difference": 0.06, "mean_absolute_difference_as_percent_of_the_mean_size": 19.8, "mean_absolute_difference_in_changes_between_members_as_percent_of_their_mean_size": 15.2}}}, {"quantity": "the top electrode's effective screening length, in Å", "methods_and_checks": ["Each is a shorted, periodic stack at 0 K, relaxed in r²SCAN+rVV10 in VASP from one domain, with interfaces that the learned potential PET-MAD proposed. The other methods are single points on that structure. The electrodes are strained onto the film, by amounts and in cells that can differ between members. An alloy is one ordered arrangement. A stack with an electrode of pure Fe, Co or Ni has collinear spin, and any other has no spin, even if it's magnetic. A barrier is the distance from the Fermi level to the film's band edge, extrapolated to its outermost cations along the straight line of the electrostatic potential at its middle's atoms, whose slope is the field. In a polar (001) fluorite that line is fitted with a tail from each face, which falls to 31% a plane, so its field is the one that the middle would have without the faces' distortions. The effective screening length is ε₀ times the barrier's change on switching, over the displacement field's. A cubic electrode on a perovskite starts from one registry in both polarities, and otherwise each polarity has its own lowest interfaces. A change in their bonding can outweigh the imperfect screening, and reverse the sign. The barriers' changes on switching also miss our mark. Eight are a mean of 0.7 eV (130%) from measured ones, which is worse than guessing no change. SrRuO₃'s screening length on BaTiO₃ is 2.1 and 3.4 times two measured ones. An electrode twice as thick moved two stacks' changes by 0.05 eV (14 and 10%). Faces of nearly the same energy can have very different barriers, and the search can miss a lower one. Between HfO₂, Hf₀.₅Zr₀.₅O₂ and ZrO₂ on one electrode, beyond the usual shift between those films, 30% of the barriers differed by over 0.25 eV (14% of their mean), and the worst by 2.5 eV, which can reverse the change on switching. So such a difference may come from the face that was found, and not from the film or electrode."], "members": [{"member": "1/3 N removed for each outermost cation", "note": "It has doubts on a distorted electrode and a band edge that may pin a lower method.", "r²SCAN+rVV10": 0.01}, {"member": "no change", "note": "It has doubts on a distorted electrode.", "r²SCAN+rVV10": -0.007}, {"member": "1/3 N added for each outermost cation", "note": "It has doubts on a distorted electrode and the k-mesh.", "r²SCAN+rVV10": -0.001}, {"member": "2/3 N added for each outermost cation", "note": "It has doubts on a distorted electrode.", "r²SCAN+rVV10": -0.001}, {"member": "1 N added for each outermost cation", "note": "It has doubts on a distorted electrode and carriers that may spill into the film in r²SCAN+rVV10.", "r²SCAN+rVV10": 0.065}]}, {"quantity": "the built-in voltage, as the top's electron barrier less the bottom's at no displacement field, in V", "methods_and_checks": ["Each is a shorted, periodic stack at 0 K, relaxed in r²SCAN+rVV10 in VASP from one domain, with interfaces that the learned potential PET-MAD proposed. The other methods are single points on that structure. The electrodes are strained onto the film, by amounts and in cells that can differ between members. An alloy is one ordered arrangement. A stack with an electrode of pure Fe, Co or Ni has collinear spin, and any other has no spin, even if it's magnetic. A barrier is the distance from the Fermi level to the film's band edge, extrapolated to its outermost cations along the straight line of the electrostatic potential at its middle's atoms, whose slope is the field. In a polar (001) fluorite that line is fitted with a tail from each face, which falls to 31% a plane, so its field is the one that the middle would have without the faces' distortions. The four built-in voltages that we checked against measurements were a mean of 1.3 V (about 190%) off, and two had the wrong sign. Faces of nearly the same energy can have very different barriers, and the search can miss a lower one. Between HfO₂, Hf₀.₅Zr₀.₅O₂ and ZrO₂ on one electrode, beyond the usual shift between those films, 30% of the barriers differed by over 0.25 eV (14% of their mean), and the worst by 2.5 eV, which can reverse the change on switching. So such a difference may come from the face that was found, and not from the film or electrode."], "members": [{"member": "1/3 N removed for each outermost cation", "note": "It has doubts on a distorted electrode and a band edge that may pin a lower method.", "r²SCAN+rVV10": -0.34, "PBEsol": -0.32, "LDA": -0.31, "RPBE": -0.32, "TASK": -0.37}, {"member": "1/3 N added for each outermost cation", "note": "It has doubts on a distorted electrode and the k-mesh.", "r²SCAN+rVV10": -0.14, "PBEsol": -0.13, "LDA": -0.13, "RPBE": -0.13, "TASK": -0.16}, {"member": "2/3 N added for each outermost cation", "note": "It has doubts on a distorted electrode.", "r²SCAN+rVV10": -0.02, "PBEsol": -0.03, "LDA": -0.03, "RPBE": -0.02, "TASK": -0.03}, {"member": "1 N added for each outermost cation", "note": "It has doubts on a distorted electrode and carriers that may spill into the film in r²SCAN+rVV10.", "r²SCAN+rVV10": -0.09, "PBEsol": -0.09, "LDA": -0.09, "RPBE": -0.08, "TASK": -0.05}], "agreement": {"margin": 0.05, "all methods": {"on_each_member's_sign": {"agree": 2, "disagree": 0, "too_close_to_tell": 2}, "on_each_pair's_order": {"agree": 4, "disagree": 0, "too_close_to_tell": 2}}, "PBEsol against r²SCAN+rVV10": {"on_each_member's_sign": {"agree": 3, "disagree": 0, "too_close_to_tell": 1}, "on_each_pair's_order": {"agree": 5, "disagree": 0, "too_close_to_tell": 1}, "mean_difference": 0.005, "mean_absolute_difference_as_percent_of_the_mean_size": 6.8, "mean_absolute_difference_in_changes_between_members_as_percent_of_their_mean_size": 9.9}, "LDA against r²SCAN+rVV10": {"on_each_member's_sign": {"agree": 3, "disagree": 0, "too_close_to_tell": 1}, "on_each_pair's_order": {"agree": 5, "disagree": 0, "too_close_to_tell": 1}, "mean_difference": 0.0075, "mean_absolute_difference_as_percent_of_the_mean_size": 8.5, "mean_absolute_difference_in_changes_between_members_as_percent_of_their_mean_size": 12.9}, "RPBE against r²SCAN+rVV10": {"on_each_member's_sign": {"agree": 3, "disagree": 0, "too_close_to_tell": 1}, "on_each_pair's_order": {"agree": 5, "disagree": 0, "too_close_to_tell": 1}, "mean_difference": 0.01, "mean_absolute_difference_as_percent_of_the_mean_size": 6.8, "mean_absolute_difference_in_changes_between_members_as_percent_of_their_mean_size": 5.9}, "TASK against r²SCAN+rVV10": {"on_each_member's_sign": {"agree": 2, "disagree": 0, "too_close_to_tell": 2}, "on_each_pair's_order": {"agree": 4, "disagree": 0, "too_close_to_tell": 2}, "mean_difference": -0.005, "mean_absolute_difference_as_percent_of_the_mean_size": 16.9, "mean_absolute_difference_in_changes_between_members_as_percent_of_their_mean_size": 21.8}}}, {"quantity": "the energy polarised upwards less downwards, in J/m²", "methods_and_checks": ["Each is a shorted, periodic stack at 0 K, relaxed in r²SCAN+rVV10 in VASP from one domain, with interfaces that the learned potential PET-MAD proposed. The other methods are single points on that structure. The electrodes are strained onto the film, by amounts and in cells that can differ between members. An alloy is one ordered arrangement. A stack with an electrode of pure Fe, Co or Ni has collinear spin, and any other has no spin, even if it's magnetic. These energies have no measured values to be checked against. Faces of nearly the same energy can have very different barriers, and the search can miss a lower one. Between HfO₂, Hf₀.₅Zr₀.₅O₂ and ZrO₂ on one electrode, beyond the usual shift between those films, 30% of the barriers differed by over 0.25 eV (14% of their mean), and the worst by 2.5 eV, which can reverse the change on switching. So such a difference may come from the face that was found, and not from the film or electrode."], "members": [{"member": "1/3 N removed for each outermost cation", "note": "It has doubts on a distorted electrode and a band edge that may pin a lower method.", "r²SCAN+rVV10": 0.28, "PBEsol": 0.27, "LDA": 0.22, "RPBE": 0.34}, {"member": "1/3 N added for each outermost cation", "note": "It has doubts on a distorted electrode and the k-mesh.", "r²SCAN+rVV10": 0.04, "PBEsol": 0.08, "LDA": 0.08, "RPBE": 0.16}, {"member": "2/3 N added for each outermost cation", "note": "It has doubts on a distorted electrode.", "r²SCAN+rVV10": -0.13, "PBEsol": -0.16, "LDA": -0.14, "RPBE": -0.03}, {"member": "1 N added for each outermost cation", "note": "It has doubts on a distorted electrode and carriers that may spill into the film in r²SCAN+rVV10.", "r²SCAN+rVV10": 0.84, "PBEsol": 0.75, "LDA": 0.69, "RPBE": 0.78}], "agreement": {"margin": 0.03, "all methods": {"on_each_member's_sign": {"agree": 3, "disagree": 0, "too_close_to_tell": 1}, "on_each_pair's_order": {"agree": 6, "disagree": 0}}, "PBEsol against r²SCAN+rVV10": {"on_each_member's_sign": {"agree": 4, "disagree": 0}, "on_each_pair's_order": {"agree": 6, "disagree": 0}, "mean_difference": -0.0225, "mean_absolute_difference_as_percent_of_the_mean_size": 13.2, "mean_absolute_difference_in_changes_between_members_as_percent_of_their_mean_size": 13.0}, "LDA against r²SCAN+rVV10": {"on_each_member's_sign": {"agree": 4, "disagree": 0}, "on_each_pair's_order": {"agree": 6, "disagree": 0}, "mean_difference": -0.045, "mean_absolute_difference_as_percent_of_the_mean_size": 20.2, "mean_absolute_difference_in_changes_between_members_as_percent_of_their_mean_size": 19.7}, "RPBE against r²SCAN+rVV10": {"on_each_member's_sign": {"agree": 3, "disagree": 0, "too_close_to_tell": 1}, "on_each_pair's_order": {"agree": 6, "disagree": 0}, "mean_difference": 0.055, "mean_absolute_difference_as_percent_of_the_mean_size": 26.4, "mean_absolute_difference_in_changes_between_members_as_percent_of_their_mean_size": 18.4}}}, {"quantity": "the energy of the change, with the film polarised upwards, in eV for each atom or OH added, removed or replaced, against the gases' molecules", "methods_and_checks": ["Each is a shorted, periodic stack at 0 K, relaxed in r²SCAN+rVV10 in VASP from one domain, with interfaces that the learned potential PET-MAD proposed. The other methods are single points on that structure. The electrodes are strained onto the film, by amounts and in cells that can differ between members. An alloy is one ordered arrangement. A stack with an electrode of pure Fe, Co or Ni has collinear spin, and any other has no spin, even if it's magnetic. These energies have no measured values to be checked against. Faces of nearly the same energy can have very different barriers, and the search can miss a lower one. Between HfO₂, Hf₀.₅Zr₀.₅O₂ and ZrO₂ on one electrode, beyond the usual shift between those films, 30% of the barriers differed by over 0.25 eV (14% of their mean), and the worst by 2.5 eV, which can reverse the change on switching. So such a difference may come from the face that was found, and not from the film or electrode."], "members": [{"member": "1/3 N removed for each outermost cation", "note": "It has doubts on a distorted electrode and a band edge that may pin a lower method.", "r²SCAN+rVV10": 4.08, "PBEsol": 3.64, "LDA": 4.07, "RPBE": 3.13}, {"member": "1/3 N added for each outermost cation", "note": "It has doubts on a distorted electrode and the k-mesh.", "r²SCAN+rVV10": -2.72, "PBEsol": -2.29, "LDA": -2.75, "RPBE": -1.68}, {"member": "2/3 N added for each outermost cation", "note": "It has doubts on a distorted electrode.", "r²SCAN+rVV10": -2.84, "PBEsol": -2.41, "LDA": -2.87, "RPBE": -1.83}, {"member": "1 N added for each outermost cation", "note": "It has doubts on a distorted electrode and carriers that may spill into the film in r²SCAN+rVV10.", "r²SCAN+rVV10": -2.53, "PBEsol": -2.14, "LDA": -2.62, "RPBE": -1.73}], "agreement": {"margin": 0.05, "all methods": {"on_each_member's_sign": {"agree": 4, "disagree": 0}, "on_each_pair's_order": {"agree": 5, "disagree": 0, "too_close_to_tell": 1}}, "PBEsol against r²SCAN+rVV10": {"on_each_member's_sign": {"agree": 4, "disagree": 0}, "on_each_pair's_order": {"agree": 6, "disagree": 0}, "mean_difference": 0.202, "mean_absolute_difference_as_percent_of_the_mean_size": 13.9, "mean_absolute_difference_in_changes_between_members_as_percent_of_their_mean_size": 12.6}, "LDA against r²SCAN+rVV10": {"on_each_member's_sign": {"agree": 4, "disagree": 0}, "on_each_pair's_order": {"agree": 6, "disagree": 0}, "mean_difference": -0.04, "mean_absolute_difference_as_percent_of_the_mean_size": 1.3, "mean_absolute_difference_in_changes_between_members_as_percent_of_their_mean_size": 1.1}, "RPBE against r²SCAN+rVV10": {"on_each_member's_sign": {"agree": 4, "disagree": 0}, "on_each_pair's_order": {"agree": 5, "disagree": 0, "too_close_to_tell": 1}, "mean_difference": 0.475, "mean_absolute_difference_as_percent_of_the_mean_size": 31.2, "mean_absolute_difference_in_changes_between_members_as_percent_of_their_mean_size": 29.5}}}, {"quantity": "the energy of the change, with the film polarised downwards, in eV for each atom or OH added, removed or replaced, against the gases' molecules", "methods_and_checks": ["Each is a shorted, periodic stack at 0 K, relaxed in r²SCAN+rVV10 in VASP from one domain, with interfaces that the learned potential PET-MAD proposed. The other methods are single points on that structure. The electrodes are strained onto the film, by amounts and in cells that can differ between members. An alloy is one ordered arrangement. A stack with an electrode of pure Fe, Co or Ni has collinear spin, and any other has no spin, even if it's magnetic. These energies have no measured values to be checked against. Faces of nearly the same energy can have very different barriers, and the search can miss a lower one. Between HfO₂, Hf₀.₅Zr₀.₅O₂ and ZrO₂ on one electrode, beyond the usual shift between those films, 30% of the barriers differed by over 0.25 eV (14% of their mean), and the worst by 2.5 eV, which can reverse the change on switching. So such a difference may come from the face that was found, and not from the film or electrode."], "members": [{"member": "1/3 N removed for each outermost cation", "note": "It has doubts on a distorted electrode and a band edge that may pin a lower method.", "r²SCAN+rVV10": 3.59, "PBEsol": 3.18, "LDA": 3.69, "RPBE": 2.55}, {"member": "1/3 N added for each outermost cation", "note": "It has doubts on a distorted electrode and the k-mesh.", "r²SCAN+rVV10": -2.79, "PBEsol": -2.43, "LDA": -2.88, "RPBE": -1.95}, {"member": "2/3 N added for each outermost cation", "note": "It has doubts on a distorted electrode.", "r²SCAN+rVV10": -2.73, "PBEsol": -2.27, "LDA": -2.75, "RPBE": -1.8}, {"member": "1 N added for each outermost cation", "note": "It has doubts on a distorted electrode and carriers that may spill into the film in r²SCAN+rVV10.", "r²SCAN+rVV10": -3.02, "PBEsol": -2.57, "LDA": -3.01, "RPBE": -2.18}], "agreement": {"margin": 0.05, "all methods": {"on_each_member's_sign": {"agree": 4, "disagree": 0}, "on_each_pair's_order": {"agree": 6, "disagree": 0}}, "PBEsol against r²SCAN+rVV10": {"on_each_member's_sign": {"agree": 4, "disagree": 0}, "on_each_pair's_order": {"agree": 6, "disagree": 0}, "mean_difference": 0.215, "mean_absolute_difference_as_percent_of_the_mean_size": 13.8, "mean_absolute_difference_in_changes_between_members_as_percent_of_their_mean_size": 13.6}, "LDA against r²SCAN+rVV10": {"on_each_member's_sign": {"agree": 4, "disagree": 0}, "on_each_pair's_order": {"agree": 6, "disagree": 0}, "mean_difference": 0.0, "mean_absolute_difference_as_percent_of_the_mean_size": 1.8, "mean_absolute_difference_in_changes_between_members_as_percent_of_their_mean_size": 3.0}, "RPBE against r²SCAN+rVV10": {"on_each_member's_sign": {"agree": 4, "disagree": 0}, "on_each_pair's_order": {"agree": 6, "disagree": 0}, "mean_difference": 0.392, "mean_absolute_difference_as_percent_of_the_mean_size": 30.1, "mean_absolute_difference_in_changes_between_members_as_percent_of_their_mean_size": 29.7}}}]}